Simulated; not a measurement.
{"formula": "Mg2Zn2Sn", "space_group": "Cmmm", "property": "relaxed structure and formation energy", "method": {"name": "r²SCAN", "program": "dft", "known_error": "On alloys and other crystals with few anions or none in our tests, it missed measured formation enthalpies by 0.05 eV per atom and volumes by 1.5% on average. Its competing phases and elements may have used any of our builds. Put on one zero, their energies agreed within 0.13 meV per atom in nine of ten, but about one magnetic run in fifty ended in another state."}, "notes": ["The values with spin–orbit coupling rest on a further run, with no atom moved. All the others leave it out.", "The hull is built from a list of measured and predicted phases of these elements, in the same method. Most of those were relaxed by a learned potential and then loosely by DFT, which in a few left the potential's cell as it was.", "The states at the Fermi level are averaged over about 0.1 eV.", "The formation energy is relative to hcp Mg, hcp Zn and grey Sn.", "Our list of phases has no other structure of this formula, so none was compared.", "r²SCAN puts grey tin, the reference for Sn, about 0.1 eV per atom too far below white tin, the metal (against the real difference in Mehl et al., arXiv:2010.07168). So a metal's formation energy can be about 0.1 eV too high for each Sn atom, as our fit to measured intermetallics also finds, with a wide scatter. That changes its energy above the hull only where elemental Sn is a competing phase."], "values": {"formation_energy_eV_per_atom": -0.073, "energy_above_hull_meV_per_atom": 104, "cohesive_energy_eV_per_atom": 2.0, "band_gap_eV": 0.0, "states_at_fermi_level_per_eV_per_atom": 0.32, "unenhanced_sommerfeld_coefficient_mJ_per_K2_per_mol_of_atoms": 0.75, "density_g_per_cm3": 5.12, "volume_Å3_per_atom": 19.34, "magnetic_order": "none", "formation_energy_with_spin_orbit_eV_per_atom": -0.072, "band_gap_with_spin_orbit_eV": 0.0, "states_at_fermi_level_with_spin_orbit_per_eV_per_atom": 0.32, "dimensions_of_bonding": 3, "is_polar": false, "nearest_neighbours_Å": {"Zn–Zn": 2.48, "Zn–Sn": 2.8, "Mg–Zn": 2.86}, "neighbours": {"Mg": "6 Zn (2 at 2.86 and 4 at 2.93 Å), 4 Sn at 3.19 Å and 3 Mg (2 at 3.28 and 1 at 3.36 Å)", "Zn": "2 Zn at 2.48 Å (121° apart), 1 Sn at 2.80 Å and 6 Mg (2 at 2.86 and 4 at 2.93 Å)", "Sn": "2 Zn at 2.80 Å (180° apart), 8 Mg at 3.19 Å and 2 Sn at 3.28 Å [cuboctahedron]"}, "lowest_mixture_of_other_formulas": [{"formula": "MgZn2", "space_group": "P6_3/mmc", "share_of_atoms": 0.6, "formation_energy_eV_per_atom": -0.165, "structure_is_from": "the Materials Project"}, {"formula": "Mg2Sn", "space_group": "Fm-3m", "share_of_atoms": 0.3, "formation_energy_eV_per_atom": -0.26, "structure_is_from": "the Materials Project"}, {"formula": "Sn", "share_of_atoms": 0.1}], "energy_above_that_mixture_meV_per_atom": 104}, "structure": {"cell": {"a": 4.318, "b": 13.642, "c": 3.284}, "sites": [["Mg", "4i", 0, 0.1232, 0], ["Zn", "4j", 0, 0.2951, 0.5], ["Sn", "2c", 0.5, 0, 0.5]], "relaxed_in": "r²SCAN", "before_relaxation": {"source": "a calculated one from the Alexandria database", "space_group": "P2/m", "cell": {"a": 4.343, "b": 3.138, "c": 7.606, "beta": 105.48}, "sites": [["Mg", "2m", 0.3731, 0, 0.7502], ["Zn", "2n", 0.2057, 0.5, 0.4083], ["Sn", "1b", 0, 0.5, 0]]}}, "notes_on_the_results": {"notes": ["DFT reaches this structure both by itself and after a learned potential has taken the relaxation's first steps. No distortion of lower symmetry was looked for, except any that an order of spins or orbitals brings, so the crystal may be unstable against one.", "The crystal's relaxation began in space group P2/m with 5 atoms in the primitive cell, and ended within 0.03 Å of the higher symmetry of space group Cmmm.", "No lower state came from starting with parallel spins."]}, "run_times": {"relaxation_and_ground_state": ["The learned potential PET-MAD, first guess at the structure, which DFT may not use (5 atoms): 14 s on 4 vCPUs (AMD EPYC).", "r²SCAN single point, 6 runs (5 atoms): from 8 s (96 k-points, spin-polarised) to 16 s (936 k-points) on 4 vCPUs (AMD EPYC), summing to 61 s.", "r²SCAN relaxation, 2 runs (5 atoms): 13 s (378 k-points, 11 steps) and 13 s (936 k-points, 7 steps) on 16 vCPUs (AMD EPYC).", "r²SCAN relaxation (5 atoms, 150 k-points, 5 steps): 9 s on 4 vCPUs (AMD EPYC).", "r²SCAN single point with band energies (5 atoms, 432 k-points, bands at 382 k-points): 16 s on 4 vCPUs (AMD EPYC).", "r²SCAN single point with density of states (5 atoms, 243 k-points, 1,944-point k-mesh for the density of states): 12 s on 4 vCPUs (AMD EPYC).", "r²SCAN+SOC single point with density of states (5 atoms, 243 k-points, 1,944-point k-mesh for the density of states): 9 s on 16 vCPUs (AMD EPYC).", "Together these used 17 vCPU-minutes."]}}